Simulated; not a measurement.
{"formula": "TiVGe", "space_group": "P4/nmm", "property": "magnetic ground state among collinear orders", "method": {"name": "r²SCAN", "program": "dft", "known_error": "On metals of V to Ni other than oxides and halides in our tests, it told rightly whether a magnet has a net moment or is an antiferromagnet in 82 of 96, made strong magnets' net moments 14% too large on average, and gave moments to 13 of 22 that have no magnetic order. Its competing phases and elements may have used any of our builds. Put on one zero, their energies agreed within 0.13 meV per atom in nine of ten, but about one magnetic run in fifty ended in another state."}, "notes": ["The moments are spins alone, and a site's is that within a sphere whose radius is about 0.4 of its atom's shortest bond.", "Plain r²SCAN's moments in the antiferromagnetic metals that we tested were about right where the measured ones are large, but 1 to 2 μB too high where those are about 2 μB or less. Plain r²SCAN also gives moments, small or large, to many metals that have no magnetic order."], "caution": "Some of these results are doubtful; see the notes after them.", "structure": {"origin_choice": 2, "cell": {"a": 3.575, "c": 7.046}, "sites": [["Ti", "2c", 0.25, 0.25, 0.3621], ["V", "2a", 0.75, 0.25, 0], ["Ge", "2c", 0.25, 0.25, 0.7352]], "relaxed_in": "r²SCAN", "starting_structure": "a calculated one from the Alexandria database"}, "values": {"magnetic_order": "antiferromagnetic", "kind_of_order_is_decided_in_this_method": false, "net_moment_μB_per_formula_unit": 0.0, "site_moments_μB": {"V": [0.55, -0.55]}, "list_of_orders": [{"order": "the ground state's order (spins opposed in all of the V–V pairs at 2.53 Å and all at 7.04 Å)", "energy_meV_per_magnetic_atom": -5.4}, {"order": "spins opposed in all of the V–V pairs at 2.53 Å and none at 7.04 Å (0.4 μB on V)", "energy_meV_per_magnetic_atom": -0.4}, {"order": "no moments", "energy_meV_per_magnetic_atom": 0}]}, "ground_state": {"method": "r²SCAN", "program": "dft", "energy_above_hull_meV_per_atom": 0}, "notes_on_the_results": {"notes": ["By their coarse meshes of k-points, the list's energies can be several meV off.", "In a separate calculation of its elastic constants at 0 K, a strain lowered the structure's energy, so it came out mechanically unstable. These values are for it undistorted.", "The magnetic order is undecided, since the lowest states are too close to rank with confidence. The values are for one of them. Spins are opposed in all of the V–V pairs at 2.53 Å and in none at 3.57 Å. Only some starts reach its moments, and DFT often gives such a metal moments that the real one lacks, so this one's may not be real.", "This is the lowest state found from 11 collinear starts. The list's distances and energies, per V, are from rougher runs with fewer k-points, on the structure relaxed from parallel spins. With the two compared states relaxed and with the full k-points, this state lies 2.2 meV per V below the state without moments."]}}